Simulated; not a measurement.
{"property": "adsorption energy", "adsorbate": "ClF3", "adsorbate_name": "chlorine trifluoride", "adsorbate_formula": "ClF3", "surface": "bare hexagonal La₂O₃(0001)", "series": ["Adsorption of fluorinating gases on bare hexagonal La₂O₃(0001), changing the gas", "Adsorption of the compounds MF3 on bare hexagonal La₂O₃(0001), changing the central atom M", "Adsorption of ClF3 on bare oxides, changing the oxide"], "definition": "The energy of the slab with one adsorbate, less those of the relaxed clean slab and the free adsorbate, so that a negative one means binding. It has no zero-point, thermal or spin–orbit term.", "method": "Plane-wave PAW DFT, with a dipole correction and Gaussian smearing of 0.01 eV, extrapolated to none. r²SCAN+rVV10 relaxed the slabs at a cutoff of 570 eV with the Γ point. rev-vdW-DF2, RPBE-D3, HSE06-D3 and ωB97M-V are self-consistent single points on those structures, at 510 eV (570 for ωB97M-V). D3 is the dftd3 library's, with zero damping for RPBE and Becke–Johnson damping for HSE06. The free adsorbate is in a box, at Γ. The DFT code's cutoffs are the middle of a smooth edge, and its single points have its search for lower electronic states. The slab's runs have no spin, and that with the adsorbate was tested for a magnetic state.", "slab": "The slab was cut from the bulk crystal, with 2 layers of five planes, of which the lowest is held. Its back is bare and relaxed. Its cell has 54 O and 36 La, and one adsorbate on one side, which is 0.83 per nm².", "search": "The learned potential PET-MAD with D3 and another learned potential proposed poses from 208 starts and 48 further moves. DFT took a few steps in 11 trials, and went on to relax 2. The search was for the whole molecule, and didn't look for its reactions, whose products may lie much lower. Starts were put in contact, so a barrier may lie between the gas and a structure here.", "known_errors": "Against 25 measured energies of small molecules on bare MgO, TiO₂ and ZnO, r²SCAN+rVV10 passed our check. It missed them by 0.12 eV on average (20% of their mean), always binding too strongly, and changes between like cases by 0.08 eV (23%). The other methods' errors in the energies were 9% in rev-vdW-DF2, 17% in RPBE-D3, 24% in HSE06-D3 and 19% in ωB97M-V. None of those adsorbates had Cl or F, so this case counts as unchecked. In 76 adsorptions of molecules on silicon and, less often, its oxide and nitride, mostly weak ones, the mean differences from our values corrected to CCSD(T) were 8% (0.05 eV) for r²SCAN+rVV10, 10% for rev-vdW-DF2, 12% for ωB97M-V, 15% for RPBE-D3 and 17% for HSE06-D3. In 70 random cases, two searches that were at least as thorough as this one differed by over 0.05 eV in five (by up to 1.2 eV, or about 50%), and in a sixth only one of them found a minimum with the molecule whole. So a lower structure is missed in a few per cent or more. In 25 cases, 1.3 to 2 times the area moved the energy by 0.02 eV on average (1%), and 0.19 at most. In 27 cases on nine crystalline faces, a slab half as thick again moved it by 0.01 eV on average (1%) and 0.08 at most, but on rutile TiO₂(110) the thickness moved it by up to 0.3 eV (12%).", "adsorption_energy_eV": {"r²SCAN+rVV10": -1.98, "rev-vdW-DF2": -1.89, "RPBE-D3": -1.56, "HSE06-D3": -1.75, "ωB97M-V": -1.43}, "agreement": "The 5 functionals agree on the sign. They span 0.55 eV, or 28% of r²SCAN+rVV10's value.", "lower_product_from_another_start": {"about": "So in r²SCAN+rVV10 the whole adsorbate is at best metastable. The barrier to this wasn't calculated and may be high, and other products may lie lower.", "binding": "It is split into ClF (bonded to the surface's La) and 2 × F (bonded to the surface's La). Within the adsorbate 2 Cl–F bonds opened. Within the slab 1 La–O bond opened and 1 La–O and 1 O–O bonds formed.", "energy_from_the_same_zero_eV": {"r²SCAN+rVV10": -4.46, "rev-vdW-DF2": -4.0, "RPBE-D3": -3.71, "HSE06-D3": -4.49, "ωB97M-V": -4.67}}, "log10_of_the_desorption_rate_per_s": {"about": "Only an estimate, which takes the binding energy for the barrier. Its prefactor of 1e16 per second is assumed, and could be off by two or three powers of ten. Each 0.1 eV of error in the energy is about another, and r²SCAN+rVV10 mostly binds too strongly, so the true rate is probably higher, and may lie outside the range. A reaction may come first.", "150 °C": {"r²SCAN+rVV10": -8, "range_over_the_functionals": [-8, -1]}, "300 °C": {"r²SCAN+rVV10": -1, "range_over_the_functionals": [-1, 3]}}, "in_r²SCAN+rVV10": {"geometry": {"about": "A bond here is a distance within 0.4 Å of the sum of two covalent radii, or 0.3 Å with H.", "binding": "2 of its F are each bonded to 1 La of the surface; its Cl is bonded to 1 O of the surface.", "bonds_to_the_surface": {"adsorbate F (which had bonds to 1 Cl) to surface La (which had bonds to 6 O)": {"ang": [2.52, 2.52], "bond_index_ICOBI": [0.28, 0.27]}, "adsorbate Cl (which had bonds to 3 F) to surface O (which had bonds to 3 La)": {"ang": [1.86], "bond_index_ICOBI": [0.58]}}, "height_of_its_lowest_F_over_the_outermost_O_ang": 1.9, "its_most_changed_bonds_free_and_adsorbed_ang": {"Cl–F": [[1.614, 1.786], [1.713, 1.88], [1.713, 1.875]]}, "angles_free_and_adsorbed_deg": {"at its bonded Cl": [[87.7, 87.7, 175.5], [92.2, 92.5, 174.6]]}, "largest_move_in_the_slab_but_for_H_ang": {"O": 0.24}, "shortest_distance_to_its_periodic_images_ang": 8.04}, "parts_of_the_energy_eV": {"straining_the_slab": 0.57, "straining_the_adsorbate": 0.78, "joining_the_two_in_those_shapes": -3.33}, "rVV10's_term_within_the_whole_eV": -0.24, "bader_charges_e": {"net_on_the_adsorbate's_atoms": -0.53, "at_its_closest_bonds_before_and_after": {"adsorbate F (which had bonds to 1 Cl)": [-0.47, -0.55], "surface La (which had bonds to 6 O)": [2.09, 2.12], "adsorbate Cl (which had bonds to 3 F)": [1.31, 1.05], "surface O (which had bonds to 3 La)": [-1.38, -1.09]}}, "dipole_of_the_free_adsorbate_debye": 0.57, "shift_of_the_vacuum_level_on_adsorption_eV": 1.27, "vibrations": {"about": "Harmonic and unscaled. The slab is fixed but for atoms bonded to the adsorbate (unless 6.5 or more times as heavy as their partner), so some modes are partly the slab's. The zero-point change is with all of it fixed. The adsorbed list has only modes with over 12% of their kinetic energy on the adsorbate, so it may lack the Cl–O stretching against the surface, in which mostly the slab's lighter atom moves. Modes against the surface are rough, and those under 100 cm⁻¹ aren't listed.", "free_per_cm": [741, 699, 522, 418, 326, 309], "adsorbed_per_cm": [561, 524, 505, 423, 390, 359, 278, 264, 179, 174, 152, 125, 106], "change_of_zero_point_energy_on_adsorption_eV": 0.01}, "structure": {"about": "In Å, from the slab's nearest atom, with z along the outward normal.", "cell_ang": [[11.786, 0.0, 0.0], [-5.893, 10.207, 0.0], [0.0, 0.0, 31.0]], "adsorbate": ["Cl 0.00 -0.69 1.72", "F -1.88 -0.70 1.63", "F 0.01 -1.37 3.38", "F 1.87 -0.70 1.64"], "nearest_atoms_of_the_slab": ["O 0.00 0.00 0.00", "La -2.05 -1.19 -0.83", "La 2.05 -1.19 -0.83", "O 3.99 0.00 -0.41", "O -3.99 0.00 -0.41", "O -1.98 -3.46 -0.31", "O 1.97 -3.46 -0.31", "La 0.00 2.32 -0.86", "O 0.00 -2.21 -2.31", "O 1.85 1.09 -2.31"]}}, "orbital_levels_from_the_vacuum_eV": {"about": "A thin slab's edges differ from a thick crystal's, and may be those of either face. An empty level within 1.2 eV of the vacuum is left out.", "r²SCAN+rVV10": {"clean_slab_over_the_whole_zone": {"highest_filled": -5.74, "lowest_empty": -1.34}, "free_adsorbate": {"highest_filled": -8.42, "lowest_empty": -4.98}, "clean_slab_on_the_mesh": {"highest_filled": -5.81, "lowest_empty": -1.34}, "with_the_adsorbate_on_the_mesh": {"highest_filled": -7.03, "lowest_empty": -4.46, "shares_of_those_on_the_adsorbate": [0.01, 0.94]}}, "HSE06": {"clean_slab_over_the_whole_zone": {"highest_filled": -6.36}, "free_adsorbate": {"highest_filled": -9.54, "lowest_empty": -4.42}, "clean_slab_on_the_mesh": {"highest_filled": -6.44}, "with_the_adsorbate_on_the_mesh": {"highest_filled": -7.71, "lowest_empty": -4.05, "shares_of_those_on_the_adsorbate": [0.01, 0.94]}}}, "runs_below": "They are those on the slab with its adsorbate, and any that ran out of memory. The references' had like inputs, and are left out with their warnings. The first steps were stopped after six on purpose, which the DFT code can call a failure.", "run_times": ["relaxations with a learned potential, and not DFT (94 atoms): 24 s on one shared H100.", "search for poses with the learned potential PET-MAD-S 1.6.0 and D3 (94 atoms): 1,304 s on 16 vCPUs (AMD EPYC).", "r²SCAN+rVV10 first steps from several poses in the DFT code, 3 runs (94 atoms): 308 to 418 s each on 8 vCPUs (AMD EPYC, Intel Xeon).", "r²SCAN+rVV10 relaxation, 2 runs (94 atoms): 30 to 344 s each on 8 vCPUs (AMD EPYC, Intel Xeon).", "r²SCAN+rVV10 forces at displaced structures, for vibrations, in the DFT code (94 atoms): 1,008 s on 8 vCPUs (AMD EPYC).", "r²SCAN+rVV10 single point, 2 runs (94 atoms): 243 to 365 s each on 8 vCPUs (Intel Xeon).", "rev-vdW-DF2 and RPBE single points, 2 runs (94 atoms): 136 to 150 s each on 8 vCPUs (Intel Xeon).", "HSE06 single point, 2 runs (94 atoms): 708 to 1,010 s each on 8 vCPUs (Intel Xeon).", "ωB97M-V single point, 2 runs (94 atoms): 2,360 to 4,056 s each on 8 vCPUs (Intel Xeon)."]}